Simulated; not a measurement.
{"property": "how strain changes a hop's barrier", "host": "polar orthorhombic HfO2", "formula": "HfO2", "defect": "an interstitial Fe", "symbol": "Fe_i", "method": "Plane-wave PAW DFT, in a supercell of 144 sites with one k-point away from Γ, Gaussian smearing of 0.01 eV and no symmetry, at 0 K and without vibrations, dispersion or spin–orbit coupling. The starts are the lowest form and the highest saddle of the lowest path for long-range travel that a search with elastic bands had found in r²SCAN, without strain and with an older build. r²SCAN relaxed the atoms to 0.005 eV/Å without strain, and to 0.01 at each strain of the series. The saddle, to twice those forces, came from a minimum-mode search that tested its curvature and order once but not its ends, and was mostly followed by relaxations across that mode and our own Newton steps along it. HSE06 and PBEsol each moved the atoms again, without strain. Each method has its own lattice and elastic constants, and its cutoff's middle is 570 eV in r²SCAN, 510 eV in HSE06 and 510 eV in PBEsol. Each relaxed cell was searched for lower electronic states, with an open shell's net spin held. A strained one starts from the unstrained structure and magnetic order, so another form may come lower under strain. Dipoles come from the stress less the perfect supercell's, averaged over the defect's own symmetry. Charged formation energies have Kumagai and Oba's correction, with r²SCAN's static permittivity and its slope in the strain. Their dipoles take the band edge's own slope, in place of the program's estimated offset. A barrier is a plain difference of energies.", "known_error": "This kind missed its check against measurements. The main methods missed five measured migration volumes, all small, by 93% of their mean size on average. Only one was in a host with a gap, germanium, where r²SCAN has the right sign but over twice the size. No saddle's anisotropy was checked. A migration volume can depend on the supercell's size, mostly in oxides and Ge. In r²SCAN a larger supercell changed 13 of 77 migration volumes by over 10% and 0.5 Å³, with a median of 19% among those. Ten of them were among the 32 in oxides, and two among the five in Ge.", "definitions": "Strain and stress are positive in tension. The conventional cell's a lies along x and its b in the plane of x and y, and tensors are listed as xx, yy, zz, yz, xz and xy. The elastic dipole is minus the formation energy's slope in the strain, with the atoms' chemical potentials fixed. The relaxation volume is that energy's slope in the pressure, where 1 Å³ is 6.24 meV/GPa. It's the crystal's change of volume at a fixed number of sites. An atom's listed neighbours are only its nearest, and may leave out bonds that are over about a tenth longer. A charged defect's values depend on where its electrons go, and have the Fermi level tied to the valence band's top unless they name the conduction band. Where a strain splits either edge, dipoles and slopes take its mean. The barrier is the saddle's energy over the lowest form's, which needn't lie beside it, and leaves out the defect's formation. The migration dipole is the saddle's less the mean over the lowest form's orientations, and a positive migration volume means that pressure raises the barrier. Under biaxial strain the crystal is a film on the named plane with a free face, and under uniaxial stress a bar along the named direction with free sides, both by linear elasticity.", "notes": ["By the search, a change of spin on the way could lower the barrier.", "Another saddle on the path lay within 0.15 eV of this one, and could become the highest under strain.", "This charge needn't be the stable one at a given Fermi level.", "Without strain, one such path runs only along one line, or any equivalent one, and the search found none as low that spreads further.", "All the methods share a supercell and k-point that needn't have the host's symmetry. Where an unpaired electron has nearly equal orbitals to choose from, that can pick one or turn the dipole."], "host_crystal": {"space_group": "Pca2_1", "a_b_c_Å": {"r²SCAN": [5.246, 5.03, 5.059], "HSE06": [5.245, 5.034, 5.061], "PBEsol": [5.228, 5.018, 5.042]}, "volume_per_atom_Å3": {"r²SCAN": 11.12, "HSE06": 11.14, "PBEsol": 11.02}, "bulk_modulus_GPa": {"r²SCAN": 223, "HSE06": 222, "PBEsol": 222}, "elastic_constants_in_r²SCAN_GPa": {"C11": 391, "C12": 149, "C13": 112, "C22": 419, "C23": 134, "C33": 411, "C44": 98, "C55": 94, "C66": 138}, "band_gap_eV": {"r²SCAN": 4.94, "HSE06": 6.09, "PBEsol": 4.34}, "gap_under_pressure_meV_per_GPa": {"r²SCAN": 11.1, "HSE06": 8.8, "PBEsol": 11.4}}, "lowest_form": {"charge": 3, "net_spin_μB": 1, "structure_in_r²SCAN": {"point_group_within_0.04_Å": "1", "in_words": "One Fe lies between the sites, with 6 O at 1.83 to 1.99 Å and 1 Hf at 2.54 Å. The host's other largest moves are O by 0.66 Å, Hf by 0.32 Å and Hf by 0.31 Å. The largest moments, in μB, are 0.90 on Fe.", "nearest_atoms_Å": ["Fe 0.00 0.00 0.00", "O 1.28 0.85 -0.98", "O -1.08 -1.21 0.97", "O -0.50 -1.16 -1.42", "O -0.06 1.31 1.38", "O 1.35 -1.19 0.83", "O -1.24 1.31 -0.84", "Hf -2.52 -0.24 -0.21", "Hf 0.78 -0.14 2.58"]}, "Bader_charges_and_volumes_in_r²SCAN": "Fe +1.45 e and 6.8 Å³; the perfect host's Hf +2.74 e and 9.8 Å³; the perfect host's O -1.37 e and 11.8 Å³", "elastic_dipole_eV": {"r²SCAN": [35.6, 13.2, 17.2, 1.4, 5.1, 0.0], "HSE06": [37.2, 12.7, 17.9, 1.5, 5.3, 0.0], "PBEsol": [31.4, 11.9, 15.3, 1.0, 4.8, 0.1]}, "relaxation_volume_Å3": {"r²SCAN": 16.2, "HSE06": 17.1, "PBEsol": 14.2}, "relaxation_volume_with_the_Fermi_level_at_the_conduction_band_Å3": {"r²SCAN": 21.6, "HSE06": 21.3, "PBEsol": 19.7}}, "saddle": {"charge": 3, "net_spin_μB": 1, "structure_in_r²SCAN": {"point_group_within_0.04_Å": "1", "in_words": "One Fe lies between the sites, with 4 O at 1.77 to 1.86 Å and 1 Hf at 2.44 Å. The host's other largest moves are Hf by 0.50 Å, O by 0.44 Å, Hf by 0.41 Å and O by 0.39 Å. The largest moments, in μB, are 0.79 on Fe.", "nearest_atoms_Å": ["Fe 0.00 0.00 0.00", "O -0.99 1.22 0.82", "O 1.60 0.29 0.72", "O 0.13 -1.77 -0.18", "O 0.41 0.91 -1.57", "Hf 1.59 -0.91 -1.62", "Hf -1.99 -0.66 1.49"]}, "Bader_charges_and_volumes_in_r²SCAN": "Fe +1.34 e and 8.0 Å³", "elastic_dipole_eV": {"r²SCAN": [27.9, 11.4, 15.8, 6.9, -9.8, -4.1], "HSE06": [29.4, 11.8, 16.9, 6.7, -10.4, -4.0], "PBEsol": [24.5, 9.7, 12.5, 6.1, -9.6, -4.6]}, "relaxation_volume_Å3": {"r²SCAN": 13.6, "HSE06": 14.5, "PBEsol": 11.3}, "relaxation_volume_with_the_Fermi_level_at_the_conduction_band_Å3": {"r²SCAN": 18.9, "HSE06": 18.7, "PBEsol": 16.8}}, "hop": {"largest_moves_between_its_ends": "Fe by (1.1, 0.2, 1.5) Å", "barrier_eV": {"r²SCAN": 3.11, "HSE06": 3.38, "PBEsol": 3.0}, "migration_dipole_eV": {"r²SCAN": [-7.7, -1.8, -1.4, 6.9, -9.8, -4.1], "HSE06": [-7.9, -1.0, -1.1, 6.7, -10.4, -4.0], "PBEsol": [-6.9, -2.2, -2.8, 6.1, -9.6, -4.6]}, "migration_volume_Å3": {"r²SCAN": -2.7, "HSE06": -2.6, "PBEsol": -2.9}, "slopes_of_the_barrier": {"meV_per_%_of_biaxial_strain": {"(0 0 1)": {"r²SCAN": 86, "HSE06": 82, "PBEsol": 73}}, "meV_per_%_of_strain_under_uniaxial_stress": {"[1 0 0]": {"r²SCAN": 69, "HSE06": 74, "PBEsol": 57}}}, "classical_rates_with_an_assumed_prefactor_of_1e13_per_s": {"at_400_°C": {"log10_of_hops_per_s": {"r²SCAN": -10.3, "HSE06": -12.3, "PBEsol": -9.5}, "factor_at_1_GPa_of_pressure": {"r²SCAN": 1.3, "HSE06": 1.3, "PBEsol": 1.4}, "range_of_the_methods_in_decades": 2.8}}}, "agreement_of_the_methods": "Each of the defect's volumes and slopes has 3 methods. Of the 7 that aren't close to zero, they agree on every sign, and their range is a median 15% of the largest size.", "series_in_r²SCAN": {"hydrostatic_pressure": {"volume_change_%": [-1.5, 0.0, 1.5], "pressure_GPa": [3.49, 0.0, -3.19], "lowest_form": {"mean_distance_from_Fe_to_its_6_nearest_O_Å": [1.912, 1.916, 1.921]}, "saddle": {"mean_distance_from_Fe_to_its_4_nearest_O_Å": [1.792, 1.798, 1.806]}, "barrier_eV": [3.059, 3.114, 3.173]}, "biaxial_strain_on_(0 0 1)": {"strain_%": [-2.0, -1.0, 0.0, 1.0, 2.0], "stress_GPa": [-10.48, -5.03, 0.0, 4.53, 8.4], "volume_change_per_unit_strain": 1.4, "lowest_form": {"mean_distance_from_Fe_to_its_6_nearest_O_Å": [1.909, 1.913, 1.916, 1.921, 1.926]}, "saddle": {"mean_distance_from_Fe_to_its_4_nearest_O_Å": [1.782, 1.79, 1.798, 1.806, 1.815]}, "barrier_eV": [2.948, 3.03, 3.114, 3.204, 3.298]}, "uniaxial_stress_along_[1 0 0]": {"strain_%": [-1.0, 0.0, 1.0], "stress_GPa": [-3.38, 0.0, 3.15], "volume_change_per_unit_strain": 0.52, "lowest_form": {"mean_distance_from_Fe_to_its_6_nearest_O_Å": [1.916, 1.916, 1.917]}, "saddle": {"mean_distance_from_Fe_to_its_4_nearest_O_Å": [1.794, 1.798, 1.803]}, "barrier_eV": [3.051, 3.114, 3.19]}}, "run_times": ["r²SCAN relaxation and search for lower states of the perfect supercell, in the DFT code (144 atoms): 171 s on 16 vCPUs (AMD EPYC).", "r²SCAN relaxation and search for lower states, in the DFT code (145 atoms): 383 s on 16 vCPUs (AMD EPYC).", "r²SCAN relaxations and searches for lower states under strain of the perfect supercell, in the DFT code, 3 runs (144 atoms): 252 to 462 s each on 16 vCPUs (AMD EPYC).", "r²SCAN relaxations and searches for lower states under strain, in the DFT code (145 atoms): 3,758 s on 16 vCPUs (AMD EPYC).", "r²SCAN saddle search and search for lower states, in the DFT code (145 atoms): 5,917 s on 16 vCPUs (Intel Xeon).", "r²SCAN saddle searches and searches for lower states under strain, in the DFT code (145 atoms): 3,341 s on 16 vCPUs (AMD EPYC).", "HSE06 relaxation and search for lower states of the perfect supercell, in the DFT code (144 atoms): 43 s on one H200.", "HSE06 relaxation and search for lower states, in the DFT code (145 atoms): 74 s on one H100.", "HSE06 saddle search and search for lower states, in the DFT code (145 atoms): 105 s on one H100.", "PBEsol relaxation and search for lower states of the perfect supercell, in the DFT code (144 atoms): 105 s on 8 vCPUs (AMD EPYC).", "PBEsol relaxation and search for lower states, in the DFT code (145 atoms): 1,622 s on 8 vCPUs (Intel Xeon).", "PBEsol saddle search and search for lower states, in the DFT code (145 atoms): 2,175 s on 8 vCPUs (AMD EPYC)."]}